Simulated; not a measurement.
{"formula": "ScPtAl", "space_group": "Pnma", "property": "relaxed structure and formation energy", "method": {"name": "r²SCAN", "program": "dft", "known_error": "On alloys and other crystals with few anions or none in our tests, it missed measured formation enthalpies by 0.05 eV per atom and volumes by 1.5% on average."}, "notes": ["A learned potential took the relaxation's first steps, and DFT finished it. No distortion of lower symmetry was looked for, except any that an order of spins or orbitals brings, so the crystal may be unstable against one.", "The values with spin–orbit coupling rest on a further run, with no atom moved. All the others leave it out.", "The hull is built from a list of measured and predicted phases of these elements, in the same method. Most of those were relaxed by a learned potential and then loosely by DFT, which in a few left the potential's cell as it was.", "In our tests the cohesive energies of 22 transition metals missed by 0.4 eV per atom on average, and a compound carries its elements' errors in proportion.", "The states at the Fermi level are averaged over about 0.1 eV.", "The formation energy is relative to hcp Sc (ferromagnetic in r²SCAN, unlike the real metal; the moments lower it by about 40 meV per atom), fcc Pt and fcc Al."], "caution": "Some of these results are doubtful; see the notes after them.", "structure": {"cell": {"a": 6.468, "b": 4.301, "c": 7.535}, "sites": [["Sc", "4c", 0.0258, 0.25, 0.1827], ["Pt", "4c", 0.2623, 0.25, 0.8847], ["Al", "4c", 0.1496, 0.25, 0.5621]], "relaxed_in": "r²SCAN", "before_relaxation": {"source": "a calculated one from the Open Quantum Materials Database", "space_group": "Pnma", "cell": {"a": 6.453, "b": 4.332, "c": 7.568}, "sites": [["Sc", "4c", 0.0239, 0.25, 0.1861], ["Pt", "4c", 0.2624, 0.25, 0.8881], ["Al", "4c", 0.1551, 0.25, 0.5637]]}}, "values": {"formation_energy_eV_per_atom": -1.233, "energy_above_hull_meV_per_atom": 0, "cohesive_energy_eV_per_atom": 5.67, "band_gap_eV": 0.0, "states_at_fermi_level_per_eV_per_atom": 0.44, "unenhanced_sommerfeld_coefficient_mJ_per_K2_per_mol_of_atoms": 1.04, "density_g_per_cm3": 8.46, "volume_Å3_per_atom": 17.47, "magnetic_order": "none", "formation_energy_with_spin_orbit_eV_per_atom": -1.229, "band_gap_with_spin_orbit_eV": 0.0, "states_at_fermi_level_with_spin_orbit_per_eV_per_atom": 0.43, "dimensions_of_bonding": 3, "is_polar": false, "nearest_neighbours_Å": {"Pt–Al": 2.54, "Sc–Pt": 2.72}, "neighbours": {"Sc": "5 Pt (1 at 2.72, 2 at 2.89 and 2 at 2.97 Å), 6 Al at 2.97 to 3.14 Å and 4 Sc (2 at 3.39 and 2 at 3.51 Å)", "Pt": "4 Al (2 at 2.54 and 2 at 2.60 Å) and 5 Sc (1 at 2.72, 2 at 2.89 and 2 at 2.97 Å)", "Al": "4 Pt (2 at 2.54 and 2 at 2.60 Å), 6 Sc at 2.97 to 3.14 Å and 2 Al at 3.04 Å [distorted cuboctahedron]"}, "shortest_distances_of_other_pairs_Å": {"Pt–Pt": 3.82}, "lowest_mixture_of_other_formulas": [{"formula": "ScPtAl2", "space_group": "Cmcm", "share_of_atoms": 0.667, "formation_energy_eV_per_atom": -1.048, "structure_is_by_analogy": true}, {"formula": "ScPt", "space_group": "Cmcm", "share_of_atoms": 0.333, "formation_energy_eV_per_atom": -1.32, "structure_is_from": "OQMD"}], "energy_above_that_mixture_meV_per_atom": -94}, "notes_on_the_results": {"notes": ["The ScPt in the mixture lies 15 meV per atom below a measured form, which is in space group Pm-3m (COD 1523662).", "Learned potentials relaxed some other structures of this formula and put them higher, and DFT didn't calculate them, so one may still be lower. The nearest is in space group P-62m, and is estimated to lie about 35 meV per atom higher.", "The relaxed crystal is itself among the listed phases, one built by analogy with a form of ScPtGa.", "No lower state came from starting with parallel or opposed spins."]}, "run_times": {"relaxation_and_ground_state": ["r²SCAN single point, 9 runs (12 atoms): from 5 s (144 k-points, light settings) to 58 s (144 k-points, spin-polarised, light settings) on 4 vCPUs (AMD EPYC), summing to 3.8 min.", "r²SCAN single point, 3 runs (spin-polarised, light settings): from 21 s (12 atoms, 144 k-points) to 24 s (24 atoms, 72 k-points) on 16 vCPUs, summing to 69 s.", "r²SCAN relaxation (12 atoms, 200 k-points, 6 steps): 17 s on 16 vCPUs (AMD EPYC).", "r²SCAN single point with band energies (12 atoms, 224 k-points, bands at 210 k-points): 8 s on 16 vCPUs (AMD EPYC).", "r²SCAN single point with density of states (12 atoms, 108 k-points, 864-point k-mesh for the density of states): 6 s on 16 vCPUs (AMD EPYC).", "r²SCAN+SOC single point with density of states (12 atoms, 108 k-points, 864-point k-mesh for the density of states): 78 s on 16 vCPUs (AMD EPYC).", "Together these used 63 vCPU-minutes."]}}